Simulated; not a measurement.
{"formula": "Ag4MnGe2S7", "space_group": "Cc", "property": "band gap and magnetic moments under pressure", "method": {"name": "r²SCAN, from cells of slightly less and more volume with the shape and atoms relaxed, at 0 K", "program": "dft", "known_error": "In our tests of r²SCAN on nine mostly stiff crystals without moments, the gap's dE/d ln V was on average 1.0 eV from the measured one and its dE/dP 7 meV per GPa, though a soft crystal's error per GPa can be many times that, and those tests say nothing of a magnet's slopes."}, "notes": ["The remaining notes are on the crystal's structure and ground state.", "r²SCAN can choose the wrong magnetic order, or give one to a crystal that really has none."], "caution": "The crystal's structure or ground state is in some doubt; see the notes after the results.", "structure": {"cell": {"a": 17.499, "b": 6.776, "c": 10.463, "beta": 93.29}, "sites": [["Ag", "4a", 0, 0.1222, 0], ["Ag", "4a", 0.0596, 0.3164, 0.3444], ["Ag", "4a", 0.2143, 0.3017, 0.0687], ["Ag", "4a", 0.2771, 0.1676, 0.4489], ["Mn", "4a", 0.4307, 0.1805, 0.1574], ["Ge", "4a", 0.1408, 0.1731, 0.7396], ["Ge", "4a", 0.3533, 0.3265, 0.7943], ["S", "4a", 0.0495, 0.2073, 0.582], ["S", "4a", 0.1042, 0.3332, 0.9072], ["S", "4a", 0.1745, 0.135, 0.2705], ["S", "4a", 0.245, 0.3348, 0.6575], ["S", "4a", 0.3353, 0.1785, 0.9788], ["S", "4a", 0.3846, 0.3615, 0.3368], ["S", "4a", 0.4443, 0.1753, 0.6916]], "relaxed_in": "r²SCAN", "starting_structure": "a guess, made by putting other elements into another crystal's structure, and relaxing or resizing it with learned potentials"}, "values": {"gap_slope_with_pressure_meV_per_GPa": 53.0, "gap_slope_with_log_volume_eV": -2.9, "least_direct_gap_slope_with_log_volume_eV": -2.9, "log_moment_slope_with_log_volume": 0.04, "hydrostatic_bulk_modulus_GPa": 54.7}, "ground_state": {"method": "r²SCAN", "program": "dft", "energy_above_hull_meV_per_atom": 1, "band_gap_eV": 1.41, "magnetic_order": "antiferromagnetic"}, "notes_on_the_results": {"notes": ["With 2% less and more volume (steps of 0.02 in ln V), and the shape and atoms relaxed, in the same magnetic order, the pressure changes by +1.13 and −1.06 GPa, which is a bulk modulus of 54.7 GPa. Each 1% of volume changes a by 0.25%, b by 0.47% and c by 0.29%, and the angles too.", "The r²SCAN gap changes by +62 meV when squeezed and by −54 meV when stretched, so dE/d ln V is −2.90 eV and dE/dP is 53.0 meV per GPa.", "The gap stays direct, so the least direct gap has nearly the same slope.", "The integral of the spin density's size, which is 0.36 μB per atom, changes by −0.08% when squeezed and by +0.08% when stretched, so d ln m/d ln V is 0.04.", "The remaining notes are on the crystal's structure and ground state.", "Without a U, the gap in r²SCAN of a compound with moments on an open d shell can be several times too narrow."]}, "run_times": {"this_property": ["r²SCAN relaxation in a fixed cell, 9 runs (56 atoms, 45 k-points, spin-polarised): from 10 min (4 steps) to 36 min (6 steps) on 16 vCPUs, summing to 2.9 h.", "r²SCAN single point with band energies, 3 runs (56 atoms, 45 k-points, bands at 40 k-points, spin-polarised): 5.5 to 7.7 min each on 16 vCPUs (Intel Xeon), summing to 20 min.", "Together these used 52 vCPU-hours."]}}